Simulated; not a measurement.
{"formula": "SrLaCoFeO6", "space_group": "Cm", "property": "a calculation that gave no result", "of": {"calculation": "the phonons' Boltzmann equation", "settings": {"functional": "r2SCAN+U", "temperature": 300, "grain": 100}}, "method": {"name": "the phonons' Boltzmann equation, for the crystal as relaxed in r²SCAN+U (U = 2.3 eV on Co and 2.5 eV on Fe)", "program": "dft"}, "notes": ["The remaining notes are on the crystal's structure and ground state.", "In our tests on oxides, the gap in r²SCAN with a U missed measured ones by 0.5 eV on average, and was about as often too wide as too narrow.", "r²SCAN+U can choose the wrong magnetic order, or give one to a crystal that really has none."], "structure": {"cell": {"a": 9.417, "b": 5.428, "c": 5.477, "beta": 125.46}, "sites": [["Sr", "2a", 0, 0, 0], ["La", "2a", 0.4993, 0, 0.4966], ["Co", "2a", 0.75, 0, 0.2497], ["Fe", "2a", 0.2496, 0, 0.7493], ["O", "2a", 0.5025, 0, 0.9518], ["O", "2a", 0.9969, 0, 0.5355], ["O", "4b", 0.2261, 0.2569, 0.4754], ["O", "4b", 0.2732, 0.2499, 0.0308]], "relaxed_in": "r²SCAN+U (U = 2.3 eV on Co and 2.5 eV on Fe)", "starting_structure": "a calculated one from the Materials Project"}, "ground_state": {"method": "r²SCAN+U", "program": "dft", "energy_above_hull_meV_per_atom": 2, "magnetic_order": "ferromagnetic"}, "notes_on_the_results": {"notes": ["The conductivity isn't settled, since the calculation of too many of the displaced supercells failed.", "The remaining notes are on the crystal's structure and ground state.", "The crystal's relaxation began in space group R3m with 20 atoms in the primitive cell, and didn't keep that symmetry."]}, "run_times": {"this_calculation": ["Drawing of randomly displaced supercells: 6 s on 4 vCPUs (AMD EPYC).", "r²SCAN+U single point, 17 runs (spin-polarised): from 28 min (240 atoms, 2×2×2 k-mesh) to 2.9 h (240 atoms, 3×3×3 k-mesh) on 32 vCPUs, summing to 30 h.", "r²SCAN+U single point, out of memory, 4 runs (spin-polarised): from 13 s (400 atoms, 2×2×2 k-mesh) to 10 min (320 atoms, 2×2×2 k-mesh) on 32 vCPUs (Intel Xeon), summing to 12 min.", "r²SCAN+U single point, unfinished (400 atoms, 12 k-points, spin-polarised): 6.5 min on 32 vCPUs (Intel Xeon).", "r²SCAN+U single point, with its SCF unconverged, 2 runs (240 atoms, 10 k-points, spin-polarised): 2.5 to 6.4 h each on 32 vCPUs.", "Together these used 1249 vCPU-hours."]}}